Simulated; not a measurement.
{"formula": "CrRh6Al5", "space_group": "Immm", "property": "relaxed structure and formation energy", "method": {"name": "r²SCAN", "program": "dft", "known_error": "On magnetic metals in our tests, it missed measured formation enthalpies by 0.08 eV per atom and volumes by 2% on average. Its competing phases and elements may have used any of our builds. Put on one zero, their energies agreed within 0.13 meV per atom in nine of ten, but about one magnetic run in fifty ended in another state."}, "notes": ["A learned potential took the relaxation's first steps, and DFT finished it. No distortion of lower symmetry was looked for, except any that an order of spins or orbitals brings, so the crystal may be unstable against one.", "The hull is built from a list of measured and predicted phases of these elements, in the same method. Most of those were relaxed by a learned potential and then loosely by DFT, which in a few left the potential's cell as it was.", "In our tests the cohesive energies of 22 transition metals missed by 0.4 eV per atom on average, and a compound carries its elements' errors in proportion.", "The states at the Fermi level are averaged over about 0.1 eV.", "A label such as Rh1 counts that element's sites, in the structure's order.", "The formation energy is relative to antiferromagnetic bcc Cr, fcc Rh and fcc Al.", "Our list of phases has no other structure of this formula, so none was compared.", "r²SCAN puts the magnetic metals Cr, Fe and Co too low in energy beside many of their compounds, so one that has been made can seem unstable, most of all where that element is among its competing phases. In our tests, the formation energies of CoSb, Co₂P, Zr₂Co, HfCo₂, FeGe, FeSi and Cr₃Si lay about 0.1 to 0.2 eV per atom above measured ones, but those of Pt's alloys with Cr or Fe (CrPt₃, FePt, FePt₃ and Fe₃Pt) lay about as far below.", "r²SCAN can give a metal moments that are too large, or that the real one lacks, and can choose the wrong order."], "values": {"formation_energy_eV_per_atom": -1.003, "energy_above_hull_meV_per_atom": 0, "cohesive_energy_eV_per_atom": 5.51, "band_gap_eV": 0.0, "states_at_fermi_level_per_eV_per_atom": 0.33, "unenhanced_sommerfeld_coefficient_mJ_per_K2_per_mol_of_atoms": 0.78, "density_g_per_cm3": 8.35, "volume_Å3_per_atom": 13.33, "magnetic_order": "antiferromagnetic", "kind_of_order_is_decided_in_this_method": true, "net_moment_μB_per_formula_unit": 0.0, "dimensions_of_bonding": 3, "is_polar": false, "nearest_neighbours_Å": {"Rh–Al": 2.57, "Cr–Rh": 2.61}, "neighbours": {"Cr": "8 Rh at 2.61 Å and 6 Al (4 at 2.95 and 2 at 2.99 Å)", "Rh1": "6 Al (4 at 2.57 and 2 at 2.58 Å), 2 Cr at 2.61 Å and 6 Rh (1 at 2.92, 4 at 3.00 and 1 at 3.07 Å)", "Rh2": "7 Al (1 at 2.57, 2 at 2.58 and 4 at 2.60 Å), 1 Cr at 2.61 Å and 6 Rh at 2.95 to 3.03 Å", "Al1": "8 Rh (4 at 2.57 and 4 at 2.60 Å), 4 Al at 2.99 Å and 2 Cr at 2.99 Å", "Al2": "8 Rh (2 at 2.57 and 6 at 2.58 Å) and 6 Al (2 at 2.99, 2 at 3.00 and 2 at 3.01 Å)", "Al3": "8 Rh (2 at 2.57 and 6 at 2.60 Å), 2 Cr at 2.95 Å and 4 Al (2 at 3.00 and 2 at 3.01 Å)"}, "lowest_mixture_of_other_formulas": [{"formula": "RhAl", "space_group": "Pm-3m", "share_of_atoms": 0.833, "formation_energy_eV_per_atom": -1.167, "structure_is_from": "the Materials Project"}, {"formula": "CrRh", "space_group": "P4/mmm", "share_of_atoms": 0.167, "formation_energy_eV_per_atom": -0.15, "structure_is_by_analogy": true}], "energy_above_that_mixture_meV_per_atom": -6}, "structure": {"cell": {"a": 4.217, "b": 5.989, "c": 12.663}, "sites": [["Cr", "2a", 0, 0, 0], ["Rh", "4h", 0, 0.244, 0.5], ["Rh", "8l", 0, 0.2528, 0.1683], ["Al", "2d", 0.5, 0, 0.5], ["Al", "4i", 0, 0, 0.3324], ["Al", "4j", 0.5, 0, 0.1633]], "relaxed_in": "r²SCAN", "before_relaxation": {"source": "a guess, made by putting other elements into another crystal's structure, and relaxing or resizing it with learned potentials", "space_group": "Immm", "cell": {"a": 4.228, "b": 5.978, "c": 12.671}, "sites": [["Cr", "2a", 0, 0, 0], ["Rh", "4h", 0, 0.2442, 0.5], ["Rh", "8l", 0, 0.2526, 0.1686], ["Al", "2d", 0.5, 0, 0.5], ["Al", "4i", 0, 0, 0.3327], ["Al", "4j", 0.5, 0, 0.1628]]}}, "notes_on_the_results": {"notes": ["The relaxed crystal is itself among the listed phases, one built by analogy with a form of MgRh₆Al₅."]}, "run_times": {"relaxation_and_ground_state": ["The learned potential PET-OMat, first guess at the structure, which DFT may not use (12 atoms): 10 s on 4 vCPUs (AMD EPYC).", "r²SCAN single point (12 atoms, 72 k-points, spin-polarised): 14 s on 4 vCPUs (AMD EPYC).", "r²SCAN single point, 10 runs (spin-polarised): from 7 s (12 atoms, 320 k-points, light settings) to 44 s (24 atoms, 288 k-points) on 16 vCPUs (AMD EPYC), summing to 3.0 min.", "r²SCAN relaxation, 2 runs (spin-polarised): 14 s (12 atoms, 243 k-points, 5 steps) and 38 s (24 atoms, 135 k-points, 4 steps) on 16 vCPUs (AMD EPYC).", "r²SCAN single point with band energies (24 atoms, 288 k-points, bands at 199 k-points, spin-polarised): 74 s on 16 vCPUs (AMD EPYC).", "Together these used 83 vCPU-minutes."]}}